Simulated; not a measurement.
{"formula": "Sr2CeTa2N6", "space_group": "I4/mmm", "property": "band gap", "method": {"name": "HSE06, without phonons or spin–orbit coupling, but for the values that name the coupling", "program": "dft", "known_error": "In our three tests on gaps that end in an empty f level, HSE06 without spin–orbit coupling lay 0 to 1.1 eV above the measured optical gap."}, "notes": ["HSE06's band edges were sought on its k-mesh, at points where the ground state's bands lie at or near their edges, and where its own levels pointed to a narrower gap. So a place that symmetry doesn't fix is usually taken from those bands, and is only rough.", "The change that spin–orbit coupling makes to the gap is from HSE06 made self-consistent with it.", "Coordinates of k are in the reciprocal axes of the conventional cell."], "values": {"band_gap_eV": 1.59, "gap_type": "indirect", "valence_top_at": "near k = (0.33, 0.33, 0)", "conduction_bottom_at": "zone-boundary point k = (0.5, 0.5, 0.5)", "least_direct_gap_eV": 1.86, "least_direct_gap_at": "zone-boundary point k = (0.5, 0.5, 0.5)", "band_gap_with_spin_orbit_eV": 1.58, "least_direct_gap_with_spin_orbit_eV": 1.85}, "structure": {"cell": {"a": 3.981, "c": 20.696}, "sites": [["Sr", "4e", 0, 0, 0.1866], ["Ce", "2a", 0, 0, 0], ["Ta", "4e", 0, 0, 0.4022], ["N", "4e", 0, 0, 0.3115], ["N", "8g", 0, 0.5, 0.0718]], "relaxed_in": "r²SCAN", "starting_structure": "a calculated one, made by putting other elements into a structure from the Materials Project or the Crystallography Open Database and relaxing it with the learned potential PET-OMat"}, "ground_state": {"method": "r²SCAN", "program": "dft", "energy_above_hull_meV_per_atom": 0, "band_gap_eV": 1.15, "band_gap_with_spin_orbit_eV": 1.11, "magnetic_order": "none"}, "run_times": {"this_property": ["HSE06 single point with band energies, 2 runs (11 atoms): 21 s (25 k-points, bands at 3 k-points) and 3.3 min (147 k-points, bands at 6 k-points) on 16 vCPUs (Intel Xeon).", "HSE06+SOC single point with band energies (11 atoms, 25 k-points, bands at 3 k-points): 1.7 min on 16 vCPUs (Intel Xeon).", "Together these used 86 vCPU-minutes."]}}